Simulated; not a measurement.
{"series": "AlN with 4 X on cation sites and 4 Lu on cation sites, in a cell of 48 formula units, stress-free", "what_changes": "the element X", "about": "These values are gathered from the members' own records, and the series may have further members that aren't given here. A pair of members is compared in the methods that have both. The methods disagree on it if two put it in opposite orders, each by more than any stated margin, and it's otherwise too close to tell if one is within that margin. Signs are counted likewise. A percentage is null where the mean size is within the margin. Agreement between methods doesn't show that they're right.", "quantities": [{"quantity": "the rock salt phase's energy over the wurtzite phase's, in meV per formula unit", "methods_and_checks": ["DFT, from structures that the learned potential PET-MAD proposed. Each semilocal functional has its own relaxations, and any other method is a single point on those of r²SCAN+rVV10. Rock salt's cations are always quasi-random. The nearest checks against measurements follow, for r²SCAN+rVV10. The dopant's share past which rock salt is lower than wurtzite, against where it first appears in films: 33% off on 4 values (mark 25%). This missed our marks. It's 49% against 35 to 40% in AlScN, 37% against 58% in ZnMgO, and 19% against 30% in AlCrN."], "members": [{"member": "B", "r²SCAN+rVV10": 321.5, "r²SCAN": 355.0, "PBEsol": 246.4, "LDA": 239.9, "HSE06": 319.1}, {"member": "In", "r²SCAN+rVV10": 382.6, "r²SCAN": 427.0, "PBEsol": 295.8, "LDA": 287.8, "HSE06": 389.1}, {"member": "Ga", "r²SCAN+rVV10": 355.9, "r²SCAN": 400.1, "PBEsol": 266.8, "LDA": 257.0, "HSE06": 358.5}], "agreement": {"margin": 2.0, "all methods": {"on_each_member's_sign": {"agree": 3, "disagree": 0}, "on_each_pair's_order": {"agree": 3, "disagree": 0}}, "r²SCAN against r²SCAN+rVV10": {"on_each_member's_sign": {"agree": 3, "disagree": 0}, "on_each_pair's_order": {"agree": 3, "disagree": 0}, "mean_difference": 40.7, "mean_absolute_difference_as_percent_of_the_mean_size": 11.5, "mean_absolute_difference_in_changes_between_members_as_percent_of_their_mean_size": 17.8}, "PBEsol against r²SCAN+rVV10": {"on_each_member's_sign": {"agree": 3, "disagree": 0}, "on_each_pair's_order": {"agree": 3, "disagree": 0}, "mean_difference": -83.7, "mean_absolute_difference_as_percent_of_the_mean_size": 23.7, "mean_absolute_difference_in_changes_between_members_as_percent_of_their_mean_size": 22.9}, "LDA against r²SCAN+rVV10": {"on_each_member's_sign": {"agree": 3, "disagree": 0}, "on_each_pair's_order": {"agree": 3, "disagree": 0}, "mean_difference": -91.8, "mean_absolute_difference_as_percent_of_the_mean_size": 26.0, "mean_absolute_difference_in_changes_between_members_as_percent_of_their_mean_size": 28.3}, "HSE06 against r²SCAN+rVV10": {"on_each_member's_sign": {"agree": 3, "disagree": 0}, "on_each_pair's_order": {"agree": 3, "disagree": 0}, "mean_difference": 2.23, "mean_absolute_difference_as_percent_of_the_mean_size": 1.1, "mean_absolute_difference_in_changes_between_members_as_percent_of_their_mean_size": 14.6}}}, {"quantity": "the wurtzite phase's gap, in eV", "methods_and_checks": ["DFT, from structures that the learned potential PET-MAD proposed. Each semilocal functional has its own relaxations, and any other method is a single point on those of r²SCAN+rVV10. The gap counts a defect's level. The nearest checks against measurements follow. The HSE06 gap, against AlScN, AlBN, AlYN and ZnMgO films: 12% off on 13 values (mark 10%); the changes are 39% off; 7 of 8 go the right way. This missed our marks."], "members": [{"member": "B", "r²SCAN+rVV10": 4.14, "r²SCAN": 4.15, "PBEsol": 3.48, "LDA": 3.72, "HSE06": 4.9}, {"member": "In", "r²SCAN+rVV10": 3.71, "r²SCAN": 3.72, "PBEsol": 3.1, "LDA": 3.32, "HSE06": 4.5}, {"member": "Ga", "r²SCAN+rVV10": 4.17, "r²SCAN": 4.18, "PBEsol": 3.51, "LDA": 3.77, "HSE06": 4.98}], "agreement": {"margin": 0.03, "all methods": {"on_each_member's_sign": {"agree": 3, "disagree": 0}, "on_each_pair's_order": {"agree": 2, "disagree": 0, "too_close_to_tell": 1}}, "r²SCAN against r²SCAN+rVV10": {"on_each_member's_sign": {"agree": 3, "disagree": 0}, "on_each_pair's_order": {"agree": 2, "disagree": 0, "too_close_to_tell": 1}, "mean_difference": 0.01, "mean_absolute_difference_as_percent_of_the_mean_size": 0.2, "mean_absolute_difference_in_changes_between_members_as_percent_of_their_mean_size": 0.0}, "PBEsol against r²SCAN+rVV10": {"on_each_member's_sign": {"agree": 3, "disagree": 0}, "on_each_pair's_order": {"agree": 2, "disagree": 0, "too_close_to_tell": 1}, "mean_difference": -0.643, "mean_absolute_difference_as_percent_of_the_mean_size": 16.1, "mean_absolute_difference_in_changes_between_members_as_percent_of_their_mean_size": 10.9}, "LDA against r²SCAN+rVV10": {"on_each_member's_sign": {"agree": 3, "disagree": 0}, "on_each_pair's_order": {"agree": 2, "disagree": 0, "too_close_to_tell": 1}, "mean_difference": -0.403, "mean_absolute_difference_as_percent_of_the_mean_size": 10.1, "mean_absolute_difference_in_changes_between_members_as_percent_of_their_mean_size": 6.5}, "HSE06 against r²SCAN+rVV10": {"on_each_member's_sign": {"agree": 3, "disagree": 0}, "on_each_pair's_order": {"agree": 2, "disagree": 0, "too_close_to_tell": 1}, "mean_difference": 0.787, "mean_absolute_difference_as_percent_of_the_mean_size": 19.6, "mean_absolute_difference_in_changes_between_members_as_percent_of_their_mean_size": 10.9}}}, {"quantity": "the barrier to uniform reversal by the layered hexagonal structure, in meV per formula unit", "methods_and_checks": ["DFT, from structures that the learned potential PET-MAD proposed. Each semilocal functional has its own relaxations, and any other method is a single point on those of r²SCAN+rVV10. A barrier is its top over the starting state, so it leaves out the larger climb from any lower structure on the way. Barriers have no measured values. The nearest checks against measurements follow, for r²SCAN+rVV10. The steepest slope of a uniform reversal's energy against its polarisation, in stress-free cells, against alloy films' coercive fields: 4.0 times as large on 9 values (mark 50%). This missed our marks. In clamped AlScN it's 6 times. Films switch by nuclei and moving walls. That slope's relative changes, against those of coercive fields: the changes are 39% off; 12 of 14 go the right way. This met our marks."], "members": [{"member": "B", "r²SCAN+rVV10": 261.9, "r²SCAN": 269.0, "PBEsol": 230.4, "LDA": 231.1, "HSE06": 263.2}, {"member": "In", "r²SCAN+rVV10": 252.8, "r²SCAN": 262.8, "PBEsol": 216.3, "LDA": 216.2, "HSE06": 253.0}, {"member": "Ga", "r²SCAN+rVV10": 235.4, "r²SCAN": 245.2, "PBEsol": 200.4, "LDA": 200.2, "HSE06": 234.8}], "agreement": {"margin": 2.0, "all methods": {"on_each_member's_sign": {"agree": 3, "disagree": 0}, "on_each_pair's_order": {"agree": 3, "disagree": 0}}, "r²SCAN against r²SCAN+rVV10": {"on_each_member's_sign": {"agree": 3, "disagree": 0}, "on_each_pair's_order": {"agree": 3, "disagree": 0}, "mean_difference": 8.97, "mean_absolute_difference_as_percent_of_the_mean_size": 3.6, "mean_absolute_difference_in_changes_between_members_as_percent_of_their_mean_size": 10.9}, "PBEsol against r²SCAN+rVV10": {"on_each_member's_sign": {"agree": 3, "disagree": 0}, "on_each_pair's_order": {"agree": 3, "disagree": 0}, "mean_difference": -34.3, "mean_absolute_difference_as_percent_of_the_mean_size": 13.7, "mean_absolute_difference_in_changes_between_members_as_percent_of_their_mean_size": 18.9}, "LDA against r²SCAN+rVV10": {"on_each_member's_sign": {"agree": 3, "disagree": 0}, "on_each_pair's_order": {"agree": 3, "disagree": 0}, "mean_difference": -34.2, "mean_absolute_difference_as_percent_of_the_mean_size": 13.7, "mean_absolute_difference_in_changes_between_members_as_percent_of_their_mean_size": 21.9}, "HSE06 against r²SCAN+rVV10": {"on_each_member's_sign": {"agree": 3, "disagree": 0}, "on_each_pair's_order": {"agree": 3, "disagree": 0}, "mean_difference": 0.3, "mean_absolute_difference_as_percent_of_the_mean_size": 0.3, "mean_absolute_difference_in_changes_between_members_as_percent_of_their_mean_size": 7.2}}}, {"quantity": "the barrier on the lowest free path found, in meV per formula unit", "methods_and_checks": ["DFT, from structures that the learned potential PET-MAD proposed. Each semilocal functional has its own relaxations, and any other method is a single point on those of r²SCAN+rVV10. A barrier is its top over the starting state, so it leaves out the larger climb from any lower structure on the way. On a free path the rows of atoms needn't reverse in step, so its barrier depends on the cell's size. The main method is r²SCAN+rVV10. The other methods have only the saddle that is highest in the main one. Barriers have no measured values. The nearest checks against measurements follow, for r²SCAN+rVV10. The steepest slope of a uniform reversal's energy against its polarisation, in stress-free cells, against alloy films' coercive fields: 4.0 times as large on 9 values (mark 50%). This missed our marks. In clamped AlScN it's 6 times. Films switch by nuclei and moving walls. That slope's relative changes, against those of coercive fields: the changes are 39% off; 12 of 14 go the right way. This met our marks."], "members": [{"member": "B", "r²SCAN+rVV10": 78.8, "r²SCAN": 74.2, "PBEsol": 77.7, "LDA": 81.6, "HSE06": 73.2}, {"member": "In", "r²SCAN+rVV10": 86.5, "r²SCAN": 83.3, "PBEsol": 83.4, "LDA": 87.2, "HSE06": 82.5}, {"member": "Ga", "r²SCAN+rVV10": 86.6, "r²SCAN": 82.6, "PBEsol": 84.6, "LDA": 88.6, "HSE06": 80.7}], "agreement": {"margin": 2.0, "all methods": {"on_each_member's_sign": {"agree": 3, "disagree": 0}, "on_each_pair's_order": {"agree": 2, "disagree": 0, "too_close_to_tell": 1}}, "r²SCAN against r²SCAN+rVV10": {"on_each_member's_sign": {"agree": 3, "disagree": 0}, "on_each_pair's_order": {"agree": 2, "disagree": 0, "too_close_to_tell": 1}, "mean_difference": -3.93, "mean_absolute_difference_as_percent_of_the_mean_size": 4.7, "mean_absolute_difference_in_changes_between_members_as_percent_of_their_mean_size": 17.9}, "PBEsol against r²SCAN+rVV10": {"on_each_member's_sign": {"agree": 3, "disagree": 0}, "on_each_pair's_order": {"agree": 2, "disagree": 0, "too_close_to_tell": 1}, "mean_difference": -2.07, "mean_absolute_difference_as_percent_of_the_mean_size": 2.5, "mean_absolute_difference_in_changes_between_members_as_percent_of_their_mean_size": 25.6}, "LDA against r²SCAN+rVV10": {"on_each_member's_sign": {"agree": 3, "disagree": 0}, "on_each_pair's_order": {"agree": 2, "disagree": 0, "too_close_to_tell": 1}, "mean_difference": 1.83, "mean_absolute_difference_as_percent_of_the_mean_size": 2.2, "mean_absolute_difference_in_changes_between_members_as_percent_of_their_mean_size": 26.9}, "HSE06 against r²SCAN+rVV10": {"on_each_member's_sign": {"agree": 3, "disagree": 0}, "on_each_pair's_order": {"agree": 2, "disagree": 0, "too_close_to_tell": 1}, "mean_difference": -5.17, "mean_absolute_difference_as_percent_of_the_mean_size": 6.2, "mean_absolute_difference_in_changes_between_members_as_percent_of_their_mean_size": 24.4}}}, {"quantity": "the polarisation that reverses by the layered hexagonal structure, in μC/cm²", "methods_and_checks": ["DFT, from structures that the learned potential PET-MAD proposed. Each semilocal functional has its own relaxations, and any other method is a single point on those of r²SCAN+rVV10. The nearest checks against measurements follow, for r²SCAN+rVV10. The polarisation, against the remanent one of AlScN, AlBN, AlYN, AlGdN, GaScN and ZnMgO films: 7% off on 15 values (mark 10%); the changes are 37% off; 6 of 6 go the right way. This met our marks."], "members": [{"member": "B", "r²SCAN+rVV10": 132.5, "r²SCAN": 132.3, "PBEsol": 131.5, "LDA": 133.6}, {"member": "In", "r²SCAN+rVV10": 126.6, "r²SCAN": 126.3, "PBEsol": 125.8, "LDA": 127.9}, {"member": "Ga", "r²SCAN+rVV10": 129.3, "r²SCAN": 129.0, "PBEsol": 128.3, "LDA": 130.4}], "agreement": {"margin": 0.3, "all methods": {"on_each_member's_sign": {"agree": 3, "disagree": 0}, "on_each_pair's_order": {"agree": 3, "disagree": 0}}, "r²SCAN against r²SCAN+rVV10": {"on_each_member's_sign": {"agree": 3, "disagree": 0}, "on_each_pair's_order": {"agree": 3, "disagree": 0}, "mean_difference": -0.267, "mean_absolute_difference_as_percent_of_the_mean_size": 0.2, "mean_absolute_difference_in_changes_between_members_as_percent_of_their_mean_size": 1.7}, "PBEsol against r²SCAN+rVV10": {"on_each_member's_sign": {"agree": 3, "disagree": 0}, "on_each_pair's_order": {"agree": 3, "disagree": 0}, "mean_difference": -0.933, "mean_absolute_difference_as_percent_of_the_mean_size": 0.7, "mean_absolute_difference_in_changes_between_members_as_percent_of_their_mean_size": 3.4}, "LDA against r²SCAN+rVV10": {"on_each_member's_sign": {"agree": 3, "disagree": 0}, "on_each_pair's_order": {"agree": 3, "disagree": 0}, "mean_difference": 1.17, "mean_absolute_difference_as_percent_of_the_mean_size": 0.9, "mean_absolute_difference_in_changes_between_members_as_percent_of_their_mean_size": 3.4}}}]}